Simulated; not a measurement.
{"formula": "La2Fe4Co13", "space_group": "R3m", "property": "orbital make-up of the electronic states", "method": {"name": "r²SCAN, with Löwdin's projections of the states", "program": "our DFT code", "known_error": "In our tests on 61 crystals, our DFT code and VASP agreed within 0.05 eV on a centre and 1 point on a share nine times in ten, but another choice of orbitals often changes a share by 10 to 60% of itself, and typically moves a centre by 0.1 eV, or by 0.3 for an early metal's d and 0.7 for a metal's p."}, "notes": ["Our DFT code projects the states on free atoms' orbitals, made orthogonal by Löwdin's method, and our own script averages over energy, so counts and shares are approximate.", "A shell's centre is the mean energy of the middle 80% of its filled states, over all its element's atoms, and its marks are the means around their 10% and 90% points. Its count includes its share of the bonds, so a formally empty shell has one too.", "Energies are from the Fermi level, and states are counted down to −12 eV, or −17 for La 5d. A shell may have gaps between its marks, so its centre is a mean and needn't be a level. Weight in a distant band can pull a mark far out, and the centre too.", "Densities of states are of both spins, and are converged to about 5%, except beside narrow peaks and in dips. Those at the Fermi level are averaged over about 0.1 eV, so beside a steep edge they take in its tail.", "The rest of the states lies in shells that aren't named, such as most elements' outer s, or in no orbital, as between the atoms. Most metals' empty p shells aren't projected on, so their neighbours' counts and shares take in part of that weight.", "The d shell of La is wide enough to take in part of the neighbours' states, so its weight in the filled states and at the Fermi level can be too high.", "The f shell of La is empty in the free atom, so its count is mixed in from other states, and its weight in the filled states and at the Fermi level depends much on the projection.", "The remaining notes are on the crystal's structure and ground state.", "r²SCAN puts the magnetic metals Cr, Fe and Co too low in energy beside many of their compounds, so one that has been made can seem unstable, most of all where that element is among its competing phases.", "r²SCAN can give a metal moments that are too large, or that the real one lacks, and can choose the wrong order."], "values": {"filled_shells": {"La 5d": {"electrons_per_atom": 2.6, "centre_eV": -2.71, "lower_mark_eV": -5.3, "upper_mark_eV": -0.7}, "La 4f": {"electrons_per_atom": 0.2, "centre_eV": -1.9, "lower_mark_eV": -4.1, "upper_mark_eV": -0.4}, "Fe 3d": {"electrons_per_atom": 6.7, "centre_eV": -3.08, "lower_mark_eV": -5.0, "upper_mark_eV": -1.3}, "Co 3d": {"electrons_per_atom": 7.7, "centre_eV": -2.74, "lower_mark_eV": -4.6, "upper_mark_eV": -1.0}}, "states_at_the_fermi_level_per_eV_per_atom": 0.79, "mean_states_per_eV_per_atom_in_ranges_from_the_fermi_level": {"−1.5 to 0 eV": 0.88, "−0.3 to 0 eV": 0.53, "0 to 0.3 eV": 1.0, "0 to 1.5 eV": 1.08}, "shares_at_the_fermi_level_percent": {"Co 3d": 70, "Fe 3d": 11, "La 5d": 7, "La 4f": 1, "the rest": 12}, "states_at_the_fermi_level_per_eV_per_atom_of_its_element": {"La 5d": 0.5, "La 4f": 0.076, "Fe 3d": 0.42, "Co 3d": 0.81}}, "structure": {"cell": {"a": 8.463, "c": 12.432}, "sites": [["La", "3a", 0, 0, 0], ["La", "3a", 0, 0, 0.3222], ["Fe", "3a", 0, 0, 0.5719], ["Fe", "9b", 0.1702, 0.8298, 0.4962], ["Co", "3a", 0, 0, 0.757], ["Co", "9b", 0.1681, 0.8319, 0.1565], ["Co", "9b", 0.1688, 0.8312, 0.831], ["Co", "18c", -0.0022, 0.2806, 0.6617]], "relaxed_in": "r²SCAN", "starting_structure": "a guess, made by putting other elements into another crystal's structure, and relaxing or resizing it with learned potentials"}, "ground_state": {"method": "r²SCAN", "program": "our DFT code", "energy_above_hull_meV_per_atom": 100, "magnetic_order": "ferromagnetic"}, "notes_on_the_results": {"notes": ["Within 1.5 eV of the Fermi level the density of states, per eV and atom and averaged over about 0.1 eV, is highest (1.66) at the lower end of that range. Within 1.5 eV of the Fermi level it is lowest (0.48) at −0.20 eV."]}, "run_times": {"this_property": ["Our DFT code, r²SCAN single point with density of states (19 atoms, 6×6×6 k-mesh, 11×11×11 k-mesh for the density of states, spin-polarised): 6.5 min on 16 vCPUs (Intel Xeon)."]}}